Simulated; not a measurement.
{"formula": "Ge4Te2SeS", "space_group": "Fmm2", "property": "band gap", "method": {"name": "HSE06, without phonons or spin–orbit coupling, but for the values that name the coupling", "program": "dft", "known_error": "In our tests on 27 semiconductors to which it gave under 1 eV, HSE06 missed the measured gap by 0.2 eV on average."}, "notes": ["HSE06's band edges were sought on its k-mesh, at points where the ground state's bands lie at or near their edges, and where its own levels pointed to a narrower gap. So a place that symmetry doesn't fix is usually taken from those bands, and is only rough.", "The change that spin–orbit coupling makes to the gap is from HSE06 made self-consistent with it.", "The gap with the coupling is the one to compare with measurement.", "In our tests on 16 gaps under 4 eV, HSE06 with the coupling was 0.2 eV narrower than measured on average, and it can be 1 eV narrower in an ionic crystal.", "Coordinates of k are in the reciprocal axes of the conventional cell."], "caution": "Some of these results are doubtful; see the notes after them.", "values": {"band_gap_eV": 0.21, "gap_type": "indirect", "valence_top_at": "near k = (1, 0.26, 0)", "conduction_bottom_at": "zone-boundary point k = (0, 0, 1)", "least_direct_gap_eV": 0.29, "least_direct_gap_at": "zone-boundary point k = (0, 0, 1)", "band_gap_with_spin_orbit_eV": 0.1, "least_direct_gap_with_spin_orbit_eV": 0.25}, "structure": {"cell": {"a": 7.957, "b": 11.563, "c": 8.591}, "sites": [["Ge", "8c", 0, 0.2458, 0], ["Ge", "8d", 0.237, 0, 0.2759], ["Te", "8b", 0.25, 0.25, 0.2221], ["Se", "4a", 0, 0, 0.975], ["S", "4a", 0, 0, 0.4553]], "relaxed_in": "r²SCAN+rVV10", "starting_structure": "a calculated one from the Alexandria database"}, "ground_state": {"method": "r²SCAN+rVV10", "program": "dft", "energy_above_hull_meV_per_atom": 100, "band_gap_eV": 0.0, "band_gap_with_spin_orbit_eV": 0.0, "magnetic_order": "none"}, "notes_on_the_results": {"notes": ["In so narrow a gap the coupling may have inverted the bands, which this calculation doesn't check.", "The remaining notes are on the crystal's structure and ground state.", "The ground state's bands, in r²SCAN+rVV10, touch or overlap only slightly, and that functional can close a real gap."]}, "run_times": {"this_property": ["HSE06 single point with band energies, 3 runs (8 atoms, 75 k-points): from 26 s to 29 s (both of those: bands at 4 k-points) on 16 vCPUs (AMD EPYC), summing to 82 s.", "HSE06+SOC single point with band energies, 2 runs (8 atoms, 75 k-points): 1.9 min (bands at 2 k-points) and 2.5 min (bands at 4 k-points) on 32 vCPUs (AMD EPYC).", "Together these used 2.7 vCPU-hours."]}}